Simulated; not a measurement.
{"formula": "Sc5GaGe2", "space_group": "I4/mcm", "property": "relaxed structure and formation energy", "method": {"name": "r²SCAN", "program": "dft", "known_error": "On alloys and other crystals with few anions or none in our tests, it missed measured formation enthalpies by 0.05 eV per atom and volumes by 1.5% on average. Its competing phases and elements may have used any of our builds. Put on one zero, their energies agreed within 0.13 meV per atom in nine of ten, but about one magnetic run in fifty ended in another state."}, "notes": ["A learned potential took the relaxation's first steps, and DFT finished it. No distortion of lower symmetry was looked for, except any that an order of spins or orbitals brings, so the crystal may be unstable against one.", "The hull is built from a list of measured and predicted phases of these elements, in the same method. Most of those were relaxed by a learned potential and then loosely by DFT, which in a few left the potential's cell as it was.", "In our tests the cohesive energies of 22 transition metals missed by 0.4 eV per atom on average, and a compound carries its elements' errors in proportion.", "The states at the Fermi level are averaged over about 0.1 eV.", "A label such as Sc1 counts that element's sites, in the structure's order.", "The formation energy is relative to hcp Sc (ferromagnetic in r²SCAN, unlike the real metal; the moments lower that metal by about 40 meV per Sc atom), α-Ga and diamond Ge.", "Our list of phases has no other structure of this formula, so none was compared."], "structure": {"cell": {"a": 7.206, "c": 12.63}, "sites": [["Sc", "4c", 0, 0, 0], ["Sc", "16l", 0.1621, 0.6621, 0.1454], ["Ga", "4a", 0, 0, 0.25], ["Ge", "8h", 0.3602, 0.8602, 0]], "relaxed_in": "r²SCAN", "before_relaxation": {"source": "a guess, made by putting other elements into a known structure and scaling its cell", "space_group": "I4/mcm", "cell": {"a": 7.148, "c": 12.904}, "sites": [["Sc", "4c", 0, 0, 0], ["Sc", "16l", 0.1648, 0.6648, 0.1392], ["Ga", "4a", 0, 0, 0.25], ["Ge", "8h", 0.3684, 0.8684, 0]]}}, "values": {"formation_energy_eV_per_atom": -0.752, "energy_above_hull_meV_per_atom": 62, "cohesive_energy_eV_per_atom": 4.59, "band_gap_eV": 0.0, "states_at_fermi_level_per_eV_per_atom": 0.48, "unenhanced_sommerfeld_coefficient_mJ_per_K2_per_mol_of_atoms": 1.12, "density_g_per_cm3": 4.45, "volume_Å3_per_atom": 20.49, "magnetic_order": "none", "dimensions_of_bonding": 3, "is_polar": false, "nearest_neighbours_Å": {"Sc–Ge": 2.73, "Sc–Ga": 3.01}, "neighbours": {"Sc1": "4 Ge at 2.78 Å, 2 Ga at 3.16 Å and 8 Sc at 3.27 Å", "Sc2": "3 Ge (1 at 2.73 and 2 at 2.85 Å), 2 Ga at 3.01 Å and 6 Sc at 3.19 to 3.53 Å", "Ga": "10 Sc (8 at 3.01 and 2 at 3.16 Å)", "Ge": "8 Sc (2 at 2.73, 2 at 2.78 and 4 at 2.85 Å) and 1 Ge at 2.85 Å"}, "lowest_mixture_of_other_formulas": [{"formula": "Sc10Ga3Ge3", "space_group": "P-62m", "share_of_atoms": 0.667, "formation_energy_eV_per_atom": -0.762, "structure_is_by_analogy": true}, {"formula": "Sc5Ge3", "space_group": "P6_3/mcm", "share_of_atoms": 0.333, "formation_energy_eV_per_atom": -0.919, "structure_is_from": "the Materials Project"}], "energy_above_that_mixture_meV_per_atom": 62}, "notes_on_the_results": {"notes": ["No lower state came from starting with parallel or opposed spins."]}, "run_times": {"relaxation_and_ground_state": ["The learned potential PET-MAD, first guess at the structure, which DFT may not use (16 atoms): 12 s on 4 vCPUs (Intel Xeon).", "r²SCAN single point, 8 runs (16 atoms): from 14 s (128 k-points, light settings) to 59 s (128 k-points, spin-polarised, light settings) on 4 vCPUs, summing to 4.8 min.", "r²SCAN single point, 3 runs (spin-polarised, light settings): from 19 s (16 atoms, 128 k-points) to 34 s (32 atoms, 64 k-points) on 16 vCPUs (AMD EPYC), summing to 73 s.", "r²SCAN relaxation (16 atoms, 147 k-points, 6 steps): 20 s on 16 vCPUs (AMD EPYC).", "r²SCAN single point with band energies (16 atoms, 128 k-points, bands at 94 k-points): 25 s on 16 vCPUs (AMD EPYC).", "Together these used 51 vCPU-minutes."]}}